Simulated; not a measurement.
{"formula": "K3LuF6", "space_group": "C2/m", "property": "effective masses", "method": {"name": "r²SCAN without spin–orbit coupling or phonons, as the bare bands' conductivity masses, averaged over each edge's carriers at 300 K", "program": "The DFT code and BoltzTraP2 26.3.1", "known_error": "We have no test on bands as narrow as its holes', whose masses depend strongly on the functional, and whose real carriers often hop as small polarons, while in our tests the electrons' masses of 12 semiconductors were 8% off HSE06's."}, "notes": ["A carrier's mass is the harmonic mean over directions.", "The distance to the next band is the least at one k-point, among the states within 0.1 eV of the edge.", "Spin–orbit coupling on its heavy atoms can change the masses markedly.", "r²SCAN puts lutetium's filled 4f level too high, so it may form the valence top here or mix into it, where a real crystal's doesn't.", "Values are capped at 50 mₑ. A heavier mass is only rough, and the interpolation's noise can make it far too light.", "The remaining notes are on the crystal's structure and ground state.", "r²SCAN puts Lu's filled 4f levels above fluorine's 2p band, so a fluoride's gap can be too narrow in r²SCAN. In our tests two Lu fluorides' gaps lay 1.2 to 1.3 eV under those with Y in place of Lu, against 0.2 to 0.3 in HSE06.", "The gap of a halide in r²SCAN is typically 25 to 35% too narrow, by our tests."], "caution": "The crystal's structure or ground state is in some doubt; see the notes after the results.", "values": {"electron_mass_mₑ": 0.59, "electron_masses_by_direction_mₑ": {"at 9° from the normal to the bc plane": 0.57, "along b": 0.58, "at 9° from c": 0.61}, "electron_density_of_states_mass_mₑ": 0.58, "effective_density_of_conduction_states_at_300_K_per_cm3": 1.1e+19, "conduction_bottom_at": "Γ", "distance_to_the_next_conduction_band_eV": 2.53, "hole_mass_mₑ": "over 50", "hole_masses_by_direction_mₑ": {"at 3° from the normal to the bc plane": "over 50", "along b": "over 50", "at 3° from c": "over 50"}, "hole_density_of_states_mass_mₑ": "over 50", "valence_top_at": "Γ", "distance_to_the_next_valence_band_eV": 0.0}, "structure": {"cell": {"a": 10.886, "b": 6.369, "c": 6.415, "beta": 124.08}, "sites": [["K", "2a", 0, 0, 0], ["K", "4i", 0.2458, 0, 0.7219], ["Lu", "2d", 0, 0.5, 0.5], ["F", "4i", 0.2826, 0, 0.1613], ["F", "8j", 0.07, 0.2668, 0.3498]], "relaxed_in": "r²SCAN", "starting_structure": "a calculated one from the Alexandria database"}, "ground_state": {"method": "r²SCAN", "program": "dft", "energy_above_hull_meV_per_atom": 23, "magnetic_order": "none"}, "notes_on_the_results": {"notes": ["Holes, whose edge lies at Γ: 98 mₑ at 3° from the normal to the bc plane, 100 along b and 130 at 3° from c, with a harmonic mean of 110. Their density-of-states mass, with all bands and valleys, is 53 mₑ. Two bands meet at the edge, to within 5 meV.", "The remaining notes are on the crystal's structure and ground state.", "The crystal's relaxation began in space group P-1 with 10 atoms in the primitive cell, and ended within 0.03 Å of the higher symmetry of space group C2/m.", "Another structure of this formula, one from the Materials Project in space group P2_1/c, lies 10 meV per atom below the crystal."]}, "run_times": {"this_property": ["r²SCAN single point with band energies, 5 runs (10 atoms, 48 k-points): from 6 s (bands at 172 k-points) to 11 s (bands at 320 k-points) on 16 vCPUs (AMD EPYC), summing to 38 s.", "BoltzTraP2, band interpolation and Boltzmann transport (10 atoms, 8 bands, 574 irreducible k-points): 10 s on 4 vCPUs (AMD EPYC).", "Together these used 11 vCPU-minutes."]}}